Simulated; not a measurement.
{"formula": "Rb2SeO4", "space_group": "Pnma", "property": "band gap", "method": {"name": "HSE06, without phonons or spin–orbit coupling, but for the values that name the coupling", "program": "dft"}, "caution": "The crystal's structure or ground state is in some doubt; see the notes after the results.", "values": {"band_gap_eV": 5.97, "gap_type": "direct", "valence_top_at": "Γ", "conduction_bottom_at": "Γ", "least_direct_gap_eV": 5.97, "band_gap_with_spin_orbit_eV": 5.97}, "structure": {"cell": {"a": 7.99, "b": 6.145, "c": 10.8}, "sites": [["Rb", "4c", 0.0107, 0.25, 0.2038], ["Rb", "4c", 0.3304, 0.25, 0.9111], ["Se", "4c", 0.2702, 0.25, 0.5791], ["O", "4c", 0.2001, 0.25, 0.435], ["O", "4c", 0.4759, 0.25, 0.5826], ["O", "8d", 0.1979, 0.0308, 0.6494]], "relaxed_in": "r²SCAN", "starting_structure": "a measured one from the Crystallography Open Database"}, "ground_state": {"method": "r²SCAN", "program": "dft", "energy_above_hull_meV_per_atom": 0, "band_gap_eV": 4.76, "magnetic_order": "none"}, "notes_on_the_results": {"notes": ["Spin–orbit coupling doesn't change the gap in r²SCAN on this structure, and so is taken not to change HSE06's.", "The remaining notes are on the crystal's structure and ground state.", "Learned potentials relaxed some other structures of this formula and put them higher, and DFT didn't calculate them, so one may still be lower."], "on_the_method": {"known_error": "In our tests on crystals other than halides to which it gave 4 to 6 eV, HSE06 missed 14 measured band gaps by 0.4 eV on average, nearly always too narrow, and 28 edges of absorption by as much, either way."}}, "run_times": {"this_property": ["HSE06 single point with band energies (28 atoms, 12 k-points, bands at 7 k-points): 30 s on 16 vCPUs (AMD EPYC).", "r²SCAN+SOC single point with band energies (28 atoms, 24 k-points, with a search for the band edges over many further k-points): 31 s on 16 vCPUs (AMD EPYC).", "Together these used 16 vCPU-minutes.", "Of these, the runs added for a study of the band edges with spin–orbit coupling (methods run: r²SCAN+SOC) used 8.3 vCPU-minutes.", "A calculation may also rest on runs that weren't added for it."]}}